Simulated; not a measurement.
{"property": "core-level binding energies and their shifts (XPS)", "surface": "GaN(10-10), with one NH₂ on each top Ga and one H on each top N", "species": "HCl (hydrogen chloride), after a reaction on the surface. It is split into Cl (with no bond to the surface) and H (bonded to the surface's N). Within the adsorbate 1 Cl–H bond opened.", "structure_from": "r²SCAN+rVV10 in our DFT code relaxed it, after a search with a learned potential. That search was for the whole adsorbate and met this product on the way, so other products may lie lower, and the barrier to it wasn't calculated. In that functional it lies at -1.64 eV from the clean slab and the free adsorbate.", "series": ["Core levels of the products of the adsorption of the hydrides of Si, P, S and Cl on GaN(10-10), with one NH₂ on each top Ga and one H on each top N, changing the element", "Core levels of the products of the adsorption of the hydrogen halides on GaN(10-10), with one NH₂ on each top Ga and one H on each top N, changing the halogen", "Core levels of the products of the adsorption of HCl on GaN(10-10), changing how the surface is ended"], "slab": "The slab was cut from the bulk crystal, with 4 bilayers and the same ending on its back. That and the lowest 2 bilayers are held. The best arrangements from annealing with the learned potential PET-MAD-S were at most 0.01 eV lower in DFT. Here its cell has 48 Ga, 60 N, 37 H and Cl in all, on 0.99 nm², which makes 1.01 of the added species per nm².", "definition": "A binding energy is the energy that takes one electron out of that atom's core shell, with the other electrons relaxed and the nuclei held, as in the main line of an X-ray photoelectron spectrum (XPS). It counts from the clean face's vacuum level, with the substrate's own lines held where they are on the clean face, as spectra are aligned in practice. A measured spectrum counts from the sample's Fermi level, and so lies several eV lower, so it's the distances between the lines here, the substrate's included, that compare with one. A shift is this line less the other, so that a positive one is a higher binding energy. Its initial-state part is the change in the depth of the shell's Kohn–Sham level without a hole, and its final-state part is the rest, which is negative where the hole is better screened. Satellites, multiplets and vibrations are left out.", "method": "Plane-wave PAW DFT in VASP 6.6.1, in r²SCAN, HSE06 and PBEsol, all on that one structure, with a cutoff of 450 eV, real-space projectors, Gaussian smearing of 0.05 eV, the Γ point, and the Coulomb kernel cut off across the vacuum. The PAW files are Ga_d, N_GW, H and Cl_GW. Each energy is the difference of two self-consistent total energies, with and without the hole (ΔSCF). The hole is spherical and has no spin, and the rest of the core is frozen. The runs have no spin. The electron leaves the slab. Our own classical correction turns the thin slab, with a hole in every cell, into a thick solid with one hole. It treats the hole as a charge in a layered dielectric (after Komsa and Pasquarello, Phys. Rev. Lett. 110, 095505, 2013), whose permittivity is the slab's own answer to a field in r²SCAN. With a hole the bands' fillings are held, with few or no empty bands, so VASP's warnings of too few bands and of their order are expected. The energy is minimised until a step gains under 3 meV, or for at most 16 steps (twice, if those still gain over 30), in PBEsol from the ground state's orbitals, and then in each other functional from the last one's. That aims at the state which grows out of the ground state, though where the hole pulls an empty level down, electrons can drift into it. Charges are Bader's, from critic2, and count the hole's own. They're only a rough guide to a shift, since a hole makes its atom's basin swell, and the border between two atoms of one element moves easily. So a species' gain of Bader electrons overstates what the hole draws from the slab, most of all where its atom is bonded to the surface. A bond here is a distance within about 0.4 Å of the sum of two covalent radii.", "scale": "The calculation gives only differences, so each functional is made to match one measured line of each element, which no shift depends on: Cl 2p3/2 at 207.39 eV in HCl gas (as given by Beach, 1985); N 1s at 405.52 eV in NH3 gas (as given by Jana and Herbert, 2023); Ga 2p3/2 at 1116.4 eV from the Fermi level in gallium (as given by the X-Ray Data Booklet), with HSE06 made to match r²SCAN on GaMe3 gas instead. ", "known_errors": "Our lab check was on OH, water and small molecules on oxides, half of them on TiO₂. r²SCAN missed 14 measured shifts between two lines of one element in one sample by 0.30 eV on average, or 11% of their mean size (HSE06 by 0.31 eV and PBEsol by 0.29 eV), and by 1.1 at most, and had the right sign in 14 of the 14 of 0.2 eV or more. It missed 4 distances between lines of unlike elements by 0.34 eV on average, or 0.16% (HSE06 by 0.26 eV and PBEsol by 0.53 eV), and by 0.5 at most. That met our own marks. It had no case like this one, with such a species on this sort of substrate, so these values' errors may be larger. The scale of Ga is set in a metallic crystal, and carries over to other materials less well. On such scales r²SCAN's binding energies of gases were off from measurements by -0.1 to +0.1 eV for Sn, -1.2 to -0.3 eV for Ti, -1.1 to -0.3 eV for Cr, +0.3 to +0.4 eV for Fe and +0.2 to +0.9 eV for Co (at most 0.3%), and no other element was tested. A distance between such a line and another element's has that error too, and shifts between like compounds should be surer. On the molecules by which we chose the PAW files, r²SCAN's shifts differed on average from those of all-electron PySCF, whose whole core relaxes, by 0.09 eV for Cl (3%; 7 molecules; 0.03 eV in the final-state part alone), 0.04 eV for N (1%; 8 molecules; 0.02 eV in the final-state part alone) and 0.04 eV for Ga (2%; 4 molecules; 0.29 eV in the final-state part alone). In tests on a few insulators and semiconductors, a line moved by 0.03 eV on average and 0.16 at most with the holes twice as far apart, at the same coverage (21 holes, in PBEsol); by 0.03 eV on average and 0.10 at most with a thicker slab (9 holes, in PBEsol); by 0.01 eV on average and 0.08 at most with a finer k-mesh (15 holes, in PBEsol); by 0.03 eV on average and 0.13 at most with a cutoff of 600 eV and exact projectors (9 holes, in r²SCAN). Between our thin slabs of one compound, the distance of the substrate's own lines from each other varies by up to about 0.4 eV (0.7 in SrTiO₃). No shift of a surface species from a free molecule was checked against measurements, and such a one also has the error of the face's vacuum level. The lines are for this coverage, and include the field of the species in the other cells. In three PBEsol tests outside metals, a quarter of the coverage moved a line by 0.14 to 0.37 eV, or 14 to 27% of the species' change to the vacuum level. A line also depends on its structure: bonds 0.02 Å shorter moved one molecule's Hf 4f by 0.22 eV.", "substrate": {"about": "Its own lines are of a hole on one atom near the clean slab's middle, which is only 6 Å under its outermost atoms, moved by their initial-state shifts to the mean of that element's atoms there.", "binding_energy_eV": {"Ga 2p3/2": {"r²SCAN": 1121.02, "HSE06": 1121.1, "PBEsol": 1120.82}, "N 1s": {"r²SCAN": 401.07, "HSE06": 401.18, "PBEsol": 401.23}}, "electronic_permittivity_in_the_slab's_middle_in_r²SCAN": 5.3, "change_of_the_vacuum_level_from_the_clean_face's_in_r²SCAN_eV": 0.82}, "lines": [{"line": "Cl 2p3/2", "atom": "Cl1", "which_is": "Cl (which has no bond to the surface)", "atoms_like_it_with_itself": 1, "hydrogen_bonds": ["accepted from N, 2.26 Å from the H", "accepted from N, 2.54 Å from the H", "accepted from N, 2.58 Å from the H", "accepted from N, 2.08 Å from the H", "accepted from N, 2.33 Å from the H"], "height_over_the_clean_face's_outermost_heavy_atom_ang": 1.0, "binding_energy_eV": {"r²SCAN": 201.36, "HSE06": 201.34, "PBEsol": 201.48}, "shifts": [{"from": "free HCl's Cl bonded to H", "eV": {"r²SCAN": -6.03, "HSE06": -6.05, "PBEsol": -5.91}, "initial-state_part_in_r²SCAN_eV": -3.36, "final-state_part_in_r²SCAN_eV": -2.67}], "in_r²SCAN": {"bader_charge_without_and_with_the_hole_e": [-0.78, 0.01], "species'_gain_of_bader_electrons_with_the_hole": 0.2, "correction_for_the_hole's_images_already_included_eV": 3.89}}, {"line": "N 1s", "atom": "N2", "which_is": "surface N bonded to 3 H and Ga", "atoms_like_it_with_itself": 1, "bond_lengths_ang": {"H": [1.02, 1.05, 1.05], "Ga": [1.98]}, "hydrogen_bonds": ["donated to N, 1.89 Å from the H", "donated to Cl, 2.08 Å from the H"], "height_over_the_clean_face's_outermost_heavy_atom_ang": 0.1, "binding_energy_eV": {"r²SCAN": 404.13, "HSE06": 404.23, "PBEsol": 404.02}, "shifts": [{"from": "the substrate's own line", "eV": {"r²SCAN": 3.06, "HSE06": 3.05, "PBEsol": 2.79}, "initial-state_part_in_r²SCAN_eV": 1.38, "final-state_part_in_r²SCAN_eV": 1.68}], "in_r²SCAN": {"bader_charge_without_and_with_the_hole_e": [-1.38, -1.33], "correction_for_the_hole's_images_already_included_eV": 3.7}}], "agreement_of_the_functionals": {"shifts_whose_sign_they_agree_on": 2, "shifts_whose_sign_they_disagree_on": 0, "their_mean_span": "0.21 eV, or 5% of the shifts' mean size"}, "clean_face's_top_atoms'_binding_energies_in_r²SCAN_eV": ["N bonded to 2 H and Ga, 0.0 Å deep: 401.96", "N bonded to H and 3 Ga, 1.8 Å deep: 401.97", "N bonded to 4 Ga, 2.7 Å deep: 401.12"], "structure": {"about": "In Å, with z along the outward normal. The atoms with lines are numbered, and the rest of the species and the slab's nearest atoms follow.", "cell_ang": [[10.845, 0.0, 0.0], [-4.937, 9.095, 0.0], [0.0, 0.0, 25.0]], "atoms": ["Cl1 0.00 0.00 0.00", "N2 -2.59 1.51 -0.89", "H -2.66 2.34 -0.30", "H -3.41 0.90 -0.70", "H -1.72 1.02 -0.58", "Ga -2.65 2.00 -2.81", "H -1.12 -0.60 -1.87", "H 0.29 2.25 -0.51", "H 1.49 0.88 -1.86", "H -4.75 6.54 -0.33", "N -5.11 0.11 -0.91", "H -3.74 4.10 -1.93", "N -3.56 3.70 -2.86", "N -3.75 0.68 -3.69", "N -1.09 -0.88 -2.86", "H -5.64 0.74 -0.32", "H -1.85 8.03 -0.32", "N -0.94 2.18 -3.68", "N 0.40 3.19 -0.90", "N 1.71 0.65 -2.83", "H -2.65 6.70 -0.74", "N -4.73 5.80 -1.03", "H -0.04 3.85 -0.27", "Ga -5.46 0.47 -2.75"]}, "run_times": ["the ground state of a slab in VASP, in PBEsol and then r²SCAN and then HSE06, with its answer to a field (146 atoms): 2,272 s on 16 vCPUs (AMD EPYC).", "a core hole of a slab in VASP, in PBEsol and then r²SCAN and then HSE06, 2 runs (146 atoms): 1,174 to 1,549 s each on 16 vCPUs (AMD EPYC)."]}